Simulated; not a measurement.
{"step": "AlHF2* → AlF2* + H*", "face": "Mo(110)", "about": "Part of a network of reactions for the thermal atomic layer deposition of Mo on itself. The slab was cut from the crystal at rev-vdW-DF2's lattice (a = 3.149 Å), and is 6.7 Å thick, with its lowest 50% of atoms held. In rev-vdW-DF2's tests of this slab with Cl, CO and an adatom, a finer k-mesh than the energies' moved an energy of adsorption by up to 0.03 eV (1.5%), a wider cell (where the site was the same) by 0.02 eV (0.8%), and more held layers by 0.02 eV (0.9%), where the percentages are of those energies' mean size. ", "method": "Plane-wave PAW DFT in our DFT code. rev-vdW-DF2 made the structures and vibrations, from starts that learned potentials proposed, and r²SCAN+rVV10, optB88-vdW and RPBE are single points on those structures. optB88-vdW is close kin to rev-vdW-DF2, so their agreement shows little, and RPBE has no dispersion, so it binds large fragments too weakly. A star marks what is adsorbed. Each fragment is alone in its cell on a clean face, where a film that grows is crowded and rough. Energies are electronic, with no zero-point energy unless they say so. The slab is Mo64, with its lowest 32 atoms held, in a cell of 1.12 nm² by 22.5 Å, with a dipole correction. Its k-mesh is 2×2 shifted for structures and 3×3 for energies, which are extrapolated from a Gaussian smearing of 0.2 eV. Each energy had a search for lower electronic states. rev-vdW-DF2's also tested for a magnet, and the other methods have spin only where it found one. Wavenumbers are with the slab held still, so by the reduced mass the stretch of a bond to one of its atoms is too low, by up to about half where that atom is much the lighter. Reactants and products are each at their lowest found, and apart, from runs that aren't among those timed here. Free molecules and solids were relaxed in rev-vdW-DF2 too, in cells and meshes of their own, and each method has one cutoff for them and the slab. Atoms count as bonded within 1.22 times the sum of their covalent radii plus 0.1 Å, and hollows of different stacking aren't told apart.", "search": "The learned potential PET-MAD began 18 scans and 40 guesses with the bonds half made, and refined the lowest, which it also tried at 24 other places. Another learned potential climbed from 32 copies of the lowest tops. A second search began from a low pose of AlHF2* that DFT had relaxed, and DFT also tried pulling that apart. DFT tried 6 of the lowest paths, and a lower one may exist. Moves between sites and conformers are taken to be faster than the step. One calculator jumped between all these structures, which is the likely cause of any warning on its trajectory's energy.", "known_errors": ["Against 15 barriers of small molecules on Ru, Rh, Ir and NiAl, derived from measurements (three are those of functionals that match molecular beams, one of them RPBE), the mean absolute error was 0.41 eV (46% of the mean size) in rev-vdW-DF2, 0.50 (55%) in r²SCAN+rVV10, 0.35 (39%) in optB88-vdW and 0.16 (18%) in RPBE. On average rev-vdW-DF2 put the 7 from the gas 0.56 eV (77%) too low, the 5 splittings on the surface 0.29 eV (31%) too low and the 3 recombinations 0.28 eV (22%) too high. In rev-vdW-DF2, 29 differences between them of over 0.2 eV (0.87 on average) were 58% off, and 86% had the right sign. So rev-vdW-DF2 missed our pass mark (0.2 eV and 25%, with differences under 50% off and 85% right in sign). RPBE met it. Trends between faces are barely tested. No measured case had a halogen, a precursor or a large ligand, or was on Mo or a silicide.", "In all 26 whole reactions that were checked against tabulated enthalpies (of metal halides, carbonyls and RuO₄), all four methods put the way from the gaseous precursor to the film too far uphill, by a mean 1.6 to 1.9 eV a molecule (47% to 57% of the mean size). Their spread doesn't show this error, and how it's shared among the steps is unknown.", "A random 162 steps were searched again on PET-MAD alone, about three times as hard and from another seed. In rev-vdW-DF2 its top was over 0.1 eV lower (about 14% of a typical barrier) in 24, and that much higher in 11. Only 10 of the lower ones were converged saddles that lead to the products, and those were at most 0.5 eV lower.", "As a test of the program alone, VASP made r²SCAN+rVV10 single points on the same structures for 1099 steps of smaller fragments without spin. Its barriers differed from our DFT code's by a mean 0.004 eV (0.6% of their mean size), and by at most 0.03."], "outcome": "The top is a saddle that was converged on DFT's forces, with a negative curvature along its mode. DFT relaxations from its two sides gave the structures before and after it. Those could stop at 0.05 eV/Å, so either may be a shelf and no true minimum. The Al–H distance is already 2.07 Å in the minimum before this saddle, as such a bond is stretched in the reactant too.", "top_above_the_reactants_eV": {"rev-vdW-DF2": 0.02, "r²SCAN+rVV10": 0.03, "optB88-vdW": 0.03, "RPBE": 0.02, "range": "0.01 eV, of values near zero (0.01 eV without RPBE)"}, "top_above_the_free_molecule_eV": {"rev-vdW-DF2": -2.41, "r²SCAN+rVV10": -2.77, "optB88-vdW": -2.36, "RPBE": -1.86, "range": "0.91 eV, 39% of their mean size (0.41 eV without RPBE)", "signs": "agree"}, "reaction_energy_eV": {"rev-vdW-DF2": -0.01, "r²SCAN+rVV10": 0.0, "optB88-vdW": 0.0, "RPBE": -0.02, "range": "0.02 eV, of values near zero (0.01 eV without RPBE)", "signs": "too near zero to tell"}, "rates": {"about": "By transition-state theory, at kT/h over the highest in free energy of the top and the two sides, with no tunnelling, diffusion or count of equivalent paths. Where two fragments meet, a constant is per site, and is to be multiplied by both coverages. The adsorbate's atoms vibrate harmonically on a rigid slab, with imaginary modes and those under 50 cm⁻¹ raised to that, which understates the entropy of what is loosely bound.", "°C": [200, 300, 400], "forward": {"rev-vdW-DF2_zero_point_change_to_the_top_eV": -0.03, "rev-vdW-DF2_prefactor_over_the_top_at_300_°C_per_s": "1.0e+13", "log10_rate_constant_per_s": {"rev-vdW-DF2": [13.0, 13.1, 13.1], "r²SCAN+rVV10": [13.0, 13.0, 13.0], "optB88-vdW": [12.9, 13.0, 13.0], "RPBE": [13.0, 13.1, 13.1], "range": [0.1, 0.1, 0.1], "range_without_RPBE": [0.1, 0.1, 0.1]}}, "backward": {"rev-vdW-DF2_zero_point_change_to_the_top_eV": -0.04, "rev-vdW-DF2_prefactor_over_the_top_at_300_°C_per_s": "7.2e+12", "log10_rate_constant_per_s": {"rev-vdW-DF2": [12.8, 12.9, 13.0], "r²SCAN+rVV10": [12.9, 12.9, 12.9], "optB88-vdW": [12.9, 12.9, 13.0], "RPBE": [12.8, 12.9, 12.9], "range": [0.1, 0.0, 0.1], "range_without_RPBE": [0.1, 0.0, 0.1]}}, "from_the_gas": {"about": "Of an ideal gas that is trapped at every collision, and then either leaves or takes this step, on 15 sites a nm².", "collisions_per_site_and_s_at_10_Pa": [9900.0, 9000.0, 8300.0], "log10_chance_per_collision": {"rev-vdW-DF2": [0.0, 0.0, 0.0], "r²SCAN+rVV10": [0.0, 0.0, 0.0], "optB88-vdW": [0.0, 0.0, 0.0], "RPBE": [0.0, 0.0, 0.0], "range": [0.0, 0.0, 0.0], "range_without_RPBE": [0.0, 0.0, 0.0]}}}, "in_rev-vdW-DF2": {"apart": {"AlHF2*": "Al to 3 Mo; F to 1 Mo; H to 2 Mo", "AlF2*": "Al to 4 Mo; F to 1 Mo", "H*": "H to 3 Mo"}, "along_the_path": {"before": {"eV_against_the_top_on_the_structures_mesh": -0.01, "parting_Al1–H4_Å": 2.07, "bonded": "Al to 3 Mo; F to 1 Mo; H to 2 Mo"}, "top": {"eV_against_the_top_on_the_structures_mesh": 0.0, "parting_Al1–H4_Å": 2.37, "bonded": "Al to 3 Mo; F to 1 Mo; H to 2 Mo"}, "after": {"eV_against_the_top_on_the_structures_mesh": -0.02, "parting_Al1–H4_Å": 2.79, "bonded": "Al to 3 Mo; F to 1 Mo; H to 3 Mo"}}, "at_the_top": {"bonds_to_the_slab_Å": {"Al1–Mo(s)": [2.68, 2.81, 2.91], "F2–Mo(s)": [2.27], "H4–Mo(s)": [1.87, 2.08]}, "own_bonds_Å": {"Al1–F2": 1.76, "Al1–F3": 1.66}, "bader_charge_e": -0.52, "bader_charges_e": {"Al1": 1.69, "F2": -0.87, "F3": -0.87, "H4": -0.47}, "work_function_eV": {"clean": 4.84, "with_it": 5.4}, "d_band_centre_of_the_bonded_atoms_when_clean_eV": -0.21, "largest_move_of_a_slab_atom_Å": 0.07, "wavenumbers_cm-1": "266i 55 77 95 138 153 205 309 574 710 817 1379", "structure_Å": "Al1 0.00 0.00 2.26; F2 -1.57 -0.81 2.30; F3 0.49 0.30 3.82; H4 -0.89 1.99 1.34; Mo(s) -1.49 -1.16 0.05; Mo(s) 0.33 1.44 0.03; Mo(s) 1.27 -1.12 0.02; Mo(s) -2.43 1.51 0.01"}}, "notes": ["No barrier was sought between the gas and its adsorbed state."], "doubts": ["Some of these results are doubtful; see the notes after them."], "notes_on_the_results": {"doubts": ["AlHF2* is 0.16 eV higher in rev-vdW-DF2 in the lowest pose found with no bond past the usual limit."]}, "run_times": ["a search for a fragment's poses with the learned potential PET-MAD (68 atoms): 414 s on 16 vCPUs (AMD EPYC).", "a search for a step's saddles with the learned potential PET-MAD, 2 runs (68 atoms): 263 to 369 s each on 16 vCPUs (Intel Xeon).", "rev-vdW-DF2 search for a saddle and its ends in our DFT code, with the learned potential PET-MAD choosing the steps, 5 runs (68 atoms): 211 to 1,583 s each on 16 vCPUs (AMD EPYC, Intel Xeon).", "rev-vdW-DF2 relaxation of a slab in our DFT code (64 atoms): 29 s on 16 vCPUs (AMD EPYC).", "rev-vdW-DF2 single point on a slab in our DFT code, with a search for lower electronic states, 3 runs (64 to 68 atoms): 19 to 242 s each on 16 vCPUs (AMD EPYC).", "r²SCAN+rVV10 single point on a slab in our DFT code, with a search for lower electronic states, 2 runs (64 to 68 atoms): 123 to 190 s each on 16 vCPUs (AMD EPYC, Intel Xeon).", "optB88-vdW single point on a slab in our DFT code, with a search for lower electronic states, 2 runs (64 to 68 atoms): 37 to 87 s each on 16 vCPUs (AMD EPYC, Intel Xeon).", "RPBE single point on a slab in our DFT code, with a search for lower electronic states, 2 runs (64 to 68 atoms): 32 to 40 s each on 16 vCPUs (AMD EPYC).", "searches for saddles and their ends with a learned potential, and not DFT (68 atoms): 17 s on one shared H100.", "rev-vdW-DF2 force constants of an adsorbate by finite differences in our DFT code (68 atoms): 414 s on 16 vCPUs (Intel Xeon)."]}